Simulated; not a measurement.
{"formula": "RuC3O3Br2", "space_group": "C2/m", "property": "orbital make-up of the electronic states", "method": {"name": "r²SCAN+rVV10, with Löwdin's projections of the states", "program": "our DFT code", "known_error": "In our tests on 61 crystals, our DFT code and VASP agreed within 0.05 eV on a centre and 1 point on a share nine times in ten, but another choice of orbitals often changes a share by 10 to 60% of itself, and typically moves a centre by 0.1 eV, or by 0.3 for an early metal's d and 0.7 for a metal's p."}, "notes": ["Our DFT code projects the states on free atoms' orbitals, made orthogonal by Löwdin's method, and our own script averages over energy, so counts and shares are approximate.", "A shell's centre is the mean energy of the middle 80% of its filled states, over all its element's atoms, and its marks are the means around their 10% and 90% points. Its count includes its share of the bonds, so a formally empty shell has one too.", "What a shell has below the lowest energy that is counted, as in the 2s bands of N, O and F, is left out, so its count can be short.", "Energies are from the valence-band top, and states are counted down to −12 eV. A shell may have gaps between its marks, so its centre is a mean and needn't be a level. Weight in a distant band can pull a mark far out, and the centre too.", "The shares of the highest filled and the lowest empty state are means over any states that are degenerate with them. Those within 0.3 eV can differ, since a flatter band nearby can outweigh that state.", "The rest of the states lies in shells that aren't named, such as most elements' outer s, or in no orbital, as between the atoms. Most metals' empty p shells aren't projected on, so their neighbours' counts and shares take in part of that weight.", "These states are calculated without spin–orbit coupling, which would split Br 4p.", "The remaining notes are on the crystal's structure and ground state.", "In a crystal of molecules, the gap in r²SCAN+rVV10 was typically 35 to 45% narrower than by G₀W₀ in our tests."], "structure": {"cell": {"a": 10.514, "b": 7.354, "c": 9.212, "beta": 107.31}, "sites": [["Ru", "4i", 0.0645, 0, 0.2154], ["C", "4i", 0.2438, 0, 0.209], ["C", "8j", 0.0963, 0.1873, 0.3606], ["O", "4i", 0.353, 0, 0.2139], ["O", "8j", 0.112, 0.3045, 0.4445], ["Br", "4g", 0, 0.2401, 0], ["Br", "4i", 0.1758, 0, 0.7708]], "relaxed_in": "r²SCAN+rVV10", "starting_structure": "a calculated one from the Materials Project"}, "values": {"filled_shells": {"Ru 4d": {"electrons_per_atom": 6.9, "centre_eV": -3.19, "lower_mark_eV": -7.3, "upper_mark_eV": -0.9}, "C 2p": {"electrons_per_atom": 2.1, "centre_eV": -6.31, "lower_mark_eV": -7.8, "upper_mark_eV": -4.6}, "O 2p": {"electrons_per_atom": 4.3, "centre_eV": -6.43, "lower_mark_eV": -9.0, "upper_mark_eV": -3.8}, "Br 4p": {"electrons_per_atom": 5.4, "centre_eV": -1.43, "lower_mark_eV": -3.3, "upper_mark_eV": -0.2}}, "shares_within_0.3_eV_of_the_valence_band_top_percent": {"Br 4p": 86, "Ru 4d": 10, "O 2p": 2, "C 2p": 1, "the rest": 1}, "shares_within_0.3_eV_of_the_conduction_band_bottom_percent": {"Ru 4d": 31, "C 2p": 24, "Br 4p": 12, "O 2p": 11, "the rest": 21}, "shares_of_the_highest_filled_state_percent": {"Br 4p": 75, "Ru 4d": 20, "O 2p": 2, "C 2p": 1, "the rest": 2}, "shares_of_the_lowest_empty_state_percent": {"Ru 4d": 30, "C 2p": 26, "O 2p": 12, "Br 4p": 11, "the rest": 20}}, "ground_state": {"method": "r²SCAN+rVV10", "program": "our DFT code", "energy_above_hull_meV_per_atom": 48, "magnetic_order": "none"}, "run_times": {"this_property": ["Our DFT code, r²SCAN+rVV10 single point with density of states (18 atoms, 75 k-points, 700-point k-mesh for the density of states): 33 s on 16 vCPUs (AMD EPYC)."]}}